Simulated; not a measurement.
{"formula": "PrSF", "space_group": "P4/nmm", "property": "Bader charges", "method": {"name": "r²SCAN, with Bader's analysis of the density", "program": "our DFT code", "known_error": "In our tests on ten compounds of lanthanides with 4f in the core, our DFT code's charge on the lanthanide was 0.03 to 0.08 e higher than VASP's, and no other element's differed by more."}, "notes": ["A Bader charge is not an oxidation state: in a salt it's usually smaller, and in an alloy it also counts how the atoms share the space.", "Our own script averages the atoms' charges, and gives any maximum of the density on a bond between two like atoms of a non-metal or metalloid to those atoms.", "The remaining notes are on the crystal's structure and ground state.", "Pr is calculated as trivalent, with its 4f electrons held in the core, so their moment and levels are left out. Its PAW file is pslibrary's, regenerated with an added f projector that was set by agreement with VASP.", "Pr's filled 4f level can really lie above the anions' bands, and narrow the gap greatly.", "The gap in r²SCAN is typically 20 to 30% too narrow, by our tests."], "values": {"mean_charges_e": {"Pr": 2.14, "S": -1.3, "F": -0.85}, "mean_basin_volumes_Å3": {"Pr": 17.5, "S": 25.9, "F": 12.0}}, "structure": {"origin_choice": 2, "cell": {"a": 3.988, "c": 6.969}, "sites": [["Pr", "2c", 0.25, 0.25, 0.2285], ["S", "2c", 0.25, 0.25, 0.6495], ["F", "2a", 0.75, 0.25, 0]], "relaxed_in": "r²SCAN", "starting_structure": "a measured one from the Crystallography Open Database"}, "ground_state": {"method": "r²SCAN", "program": "our DFT code", "energy_above_hull_meV_per_atom": 0, "magnetic_order_without_4f_moments": "none"}, "run_times": {"this_property": ["Our DFT code, r²SCAN single point with Bader charges (6 atoms, 384 k-points): 6 s on 4 vCPUs (AMD EPYC)."]}}